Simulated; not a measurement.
{"title": "SiHCl₃(g) → SiHCl₂* + Cl*, at whichever two nearby dimer atoms give the lowest path (bare Ge and bare Ge) on Si(001)-2×1, with its top three layers of Ge", "sort": "dissociative adsorption", "process": "epitaxy on Si from the vapour, or its doping, pretreatment or contamination", "equation": "SiHCl₃(g) → SiHCl₂* + Cl*", "surface": "Si(001)-2×1, with its top three layers of Ge: rows of dimers, eight to a cell. It is clean. The site is whichever two nearby dimer atoms give the lowest path (Ge and Ge), which are bare. In the equation, * marks a group on the surface.", "molecules": ["trichlorosilane"], "series": [{"series": "dissociative adsorption, as the top layers change (reaction: SiHCl₃(g) → SiHCl₂* + Cl*; crystal: Si; face: (001)-2×1; cover of the other sites: none; site: whichever two nearby dimer atoms give the lowest path)", "what_changes": "the top layers", "here": "with its top three layers of Ge, at whichever two nearby dimer atoms give the lowest path (bare Ge and bare Ge)"}, {"series": "dissociative adsorption, as the reaction changes (crystal: Si; face: (001)-2×1; cover of the other sites: none; top layers: with its top three layers of Ge; at whichever two nearby dimer atoms give the lowest path (bare Ge and bare Ge))", "what_changes": "the reaction", "here": "SiHCl₃(g) → SiHCl₂* + Cl*"}], "method": {"slab": "The slab has 7 atomic layers, and was built at the bulk's r²SCAN+rVV10 lattice constants. Its lowest two layers are held, as is the underside's ending of H. The top's reconstruction and cover were chosen, and weren't tested against others. For this record DFT relaxed all but the 64 held atoms of the slab's 144 (Ge₄₈Si₆₄H₃₂), in a periodic cell of 15.37 by 15.37 Å at 90° (2.36 nm²) that is 27.5 Å high.", "dft": "Plane-wave PAW DFT in our DFT code, with a cutoff of 510 eV (around which the plane waves fade out), the single k-point (0.25, 0.25), Gaussian smearing of 0.02 eV and a dipole correction. Each gas is one molecule in a box, at the same cutoff. Structures were converged on r²SCAN+rVV10's own forces, to 0.03 eV/Å unless a doubt says otherwise, by our optimiser, in which a learned potential only chooses the next point. Each energy is then a single point with a search for lower electronic states, magnetic ones included. The values in HSE06-D3(BJ), rev-vdW-DF2 and RPBE are such single points on r²SCAN+rVV10's structures, and not those methods' own minima or saddles. RPBE has no dispersion term, so can put a state that dispersion binds, as it does a large adsorbed molecule, far too high.", "search": "Paths were searched with the potential PET-MAD (PET-MAD-S 1.6, learned from r²SCAN without spin), with D3(BJ) added. From 10 choices of reacting atoms it relaxed 112 poses with the bonds half made, tried to climb from 21 of them to saddles, and drove the bonds from 10 other starts, and found 8 paths, repeats included. The choices were of these sorts: the two halves go to the two atoms of one dimer; the two halves go to neighbouring atoms of two dimers in one row; the two halves go to facing atoms of two dimer rows; the two halves go to opposite ends of two neighbouring dimers. 3 of the lowest paths were then tried in DFT. The record gives one that runs downhill from the gas if there is one, and otherwise the lowest, preferring those without side reactions. Each saddle has a negative curvature in DFT, and was followed down on both sides. A lower path, or another reaction altogether, may exist. Any barrier between the gas and the path's start wasn't searched for in DFT.", "zero_point_terms": "They are harmonic, from the vibrations of 11 atoms at and around the reacting bonds, with all the others held. Each is for r²SCAN+rVV10's own states, and needn't suit a method whose value is between others.", "warnings": "The optimiser's points go through the program's interface for dynamics, which can warn of a trajectory's energy whenever the search jumps to an unrelated structure. A real change of electronic state at a given structure shows against its single point, and is then listed as a doubt."}, "known_errors": ["This sort of step missed our check against measurements. Against 3 measured activation energies of hydrides' and HCl's sticking on Si(001) and Ge(001), with zero-point terms added and the lowest of our mechanisms for each, r²SCAN+rVV10 was off by 0.33 eV on average (98% of their mean size), and too low in each. On the same structures the error was 0.26 eV (77%) in HSE06-D3(BJ), 0.21 eV (62%) in rev-vdW-DF2, 0.19 eV (57%) in RPBE. An apparent activation energy of sticking is only a rough measure of the saddle's energy from the gas.", "In 94 random steps of this kind, a second search with two to four times the tries found a path more than 0.1 eV lower, or one with no barrier, in 6, where barriers averaged 1.0 eV. Six slower ones hadn't ended, and neither search can find a mechanism that wasn't among its routes.", "On our structures, mostly of non-metals, VASP's single points repeated 133 of r²SCAN+rVV10's barriers to 0.008 eV on average (1% of their mean size), and 159 reaction energies to 0.012 eV (1%). A finer k-mesh moved such values by under 0.01 eV on average (under 1%), and by 0.17 eV at most.", "Energies are electronic ones, extrapolated to no smearing, with no zero-point, thermal or entropy terms and no spin–orbit coupling. They hold for this slab and coverage, and the slab's size wasn't varied for this case."], "reacting_bonds": {"site_and_mechanism": "the two halves go to the two atoms of one dimer", "bonds_to_form": ["Si145–Ge11", "Cl146–Ge12"], "bonds_to_break": ["Si145–Cl146"]}, "outcome": "One saddle was found on the path.", "values": [{"quantity": "barrier", "definition": "The energy of the saddle less that of the path's start.", "eV": {"r²SCAN+rVV10": 0.42, "HSE06-D3(BJ)": 0.42, "rev-vdW-DF2": 0.47, "RPBE": 0.6}, "agreement": "The slab's 3 methods with dispersion span 0.05 eV, or 12% of r²SCAN+rVV10's value.", "zero_point_term_to_add_eV": {"r²SCAN+rVV10": -0.02}}, {"quantity": "saddle's energy from the gas", "definition": "The energy of the saddle less that of the reactants apart. It's negative where the saddle lies below the gas's level.", "eV": {"r²SCAN+rVV10": 0.0, "HSE06-D3(BJ)": -0.14, "rev-vdW-DF2": 0.11, "RPBE": 0.78}, "agreement": "The slab's 3 methods with dispersion disagree on the sign, and span 0.25 eV.", "zero_point_term_to_add_eV": {"r²SCAN+rVV10": -0.01}}, {"quantity": "reverse barrier", "definition": "The energy of the saddle less that of the path's end.", "eV": {"r²SCAN+rVV10": 1.62, "HSE06-D3(BJ)": 1.71, "rev-vdW-DF2": 1.46, "RPBE": 1.36}, "agreement": "The slab's 3 methods with dispersion span 0.25 eV, or 15% of r²SCAN+rVV10's value.", "zero_point_term_to_add_eV": {"r²SCAN+rVV10": -0.02}}, {"quantity": "largest rise", "definition": "Each method's own largest rise from one state to a later one, between the reactants and the products, among the states that it calculated. In r²SCAN+rVV10 it's from the path's start to the saddle.", "eV": {"r²SCAN+rVV10": 0.42, "HSE06-D3(BJ)": 0.42, "rev-vdW-DF2": 0.47, "RPBE": 0.78}, "agreement": "The slab's 3 methods with dispersion span 0.05 eV, or 12% of r²SCAN+rVV10's value.", "zero_point_term_to_add_eV": {"r²SCAN+rVV10": -0.02}}, {"quantity": "adsorption energy", "definition": "The energy of the path's start less that of the reactants apart. It's negative where the gas binds, before it reacts. Only places near the reacting sites were searched.", "eV": {"r²SCAN+rVV10": -0.41, "HSE06-D3(BJ)": -0.56, "rev-vdW-DF2": -0.36, "RPBE": 0.19}, "agreement": "The slab's 3 methods with dispersion agree on the sign, and span 0.20 eV, or 49% of r²SCAN+rVV10's value. RPBE, without dispersion, has the opposite sign to r²SCAN+rVV10.", "zero_point_term_to_add_eV": {"r²SCAN+rVV10": 0.01}}, {"quantity": "reaction energy", "definition": "The energy of the path's end less that of the reactants apart. It's negative where the step releases energy. The product is the minimum in which this path ends, and may not be the lowest.", "eV": {"r²SCAN+rVV10": -1.62, "HSE06-D3(BJ)": -1.86, "rev-vdW-DF2": -1.35, "RPBE": -0.57}, "agreement": "The slab's 3 methods with dispersion agree on the sign, and span 0.51 eV, or 31% of r²SCAN+rVV10's value. RPBE, without dispersion, has the same sign as r²SCAN+rVV10.", "zero_point_term_to_add_eV": {"r²SCAN+rVV10": 0.01}}], "rate_constants": {"about": "log₁₀ of rates in s⁻¹ over one saddle at one site, by harmonic transition-state theory. Each takes its method's energies, and r²SCAN+rVV10's quantum vibrations of the atoms that the zero-point terms cover, with those under 50 cm⁻¹ raised to that. The spread is that of the methods with dispersion. It isn't the whole error, since tunnelling, other paths, anharmonic motion and the other atoms' entropy are left out. None is given where a barrier is too low for the theory, or from a molecule that the method binds by under 3kT. They haven't been checked against measurements, and aren't rates of growth or etching.", "tables": [{"of": "From the gas over the saddle. It's for a free site and an ideal gas at 1 Torr, and holds while adsorbed molecules mostly desorb again. None is given where they would mostly fill the site.", "rates": [{"celsius": 400, "log10_per_second": {"r²SCAN+rVV10": 0.2, "HSE06-D3(BJ)": 1.4, "rev-vdW-DF2": -0.6, "RPBE": -5.6}, "spread_in_decades": 2.0}, {"celsius": 600, "log10_per_second": {"r²SCAN+rVV10": 0.4, "HSE06-D3(BJ)": 1.3, "rev-vdW-DF2": -0.2, "RPBE": -4.0}, "spread_in_decades": 1.5}, {"celsius": 800, "log10_per_second": {"r²SCAN+rVV10": 0.6, "HSE06-D3(BJ)": 1.3, "rev-vdW-DF2": 0.1, "RPBE": -3.0}, "spread_in_decades": 1.2}, {"celsius": 1000, "log10_per_second": {"r²SCAN+rVV10": 0.8, "HSE06-D3(BJ)": 1.3, "rev-vdW-DF2": 0.3, "RPBE": -2.3}, "spread_in_decades": 1.0}]}, {"of": "From the path's start over the saddle. The molecule can desorb instead, so this doesn't rank gases by how readily they react.", "rates": [{"celsius": 400, "log10_per_second": {"r²SCAN+rVV10": 8.6, "HSE06-D3(BJ)": 8.6, "rev-vdW-DF2": 8.2, "RPBE": null}, "spread_in_decades": 0.4}, {"celsius": 600, "log10_per_second": {"r²SCAN+rVV10": 9.3, "HSE06-D3(BJ)": 9.3, "rev-vdW-DF2": 9.0, "RPBE": null}, "spread_in_decades": 0.3}, {"celsius": 800, "log10_per_second": {"r²SCAN+rVV10": 9.7, "HSE06-D3(BJ)": 9.7, "rev-vdW-DF2": 9.5, "RPBE": null}, "spread_in_decades": 0.2}, {"celsius": 1000, "log10_per_second": {"r²SCAN+rVV10": 10.0, "HSE06-D3(BJ)": 10.0, "rev-vdW-DF2": 9.8, "RPBE": null}, "spread_in_decades": 0.2}]}, {"of": "Backwards from the path's end over the saddle.", "rates": [{"celsius": 400, "log10_per_second": {"r²SCAN+rVV10": 0.1, "HSE06-D3(BJ)": -0.6, "rev-vdW-DF2": 1.3, "RPBE": 2.0}, "spread_in_decades": 1.9}, {"celsius": 600, "log10_per_second": {"r²SCAN+rVV10": 2.8, "HSE06-D3(BJ)": 2.3, "rev-vdW-DF2": 3.8, "RPBE": 4.4}, "spread_in_decades": 1.5}, {"celsius": 800, "log10_per_second": {"r²SCAN+rVV10": 4.6, "HSE06-D3(BJ)": 4.1, "rev-vdW-DF2": 5.3, "RPBE": 5.8}, "spread_in_decades": 1.2}, {"celsius": 1000, "log10_per_second": {"r²SCAN+rVV10": 5.7, "HSE06-D3(BJ)": 5.4, "rev-vdW-DF2": 6.4, "RPBE": 6.8}, "spread_in_decades": 1.0}]}]}, "notes": ["A separate search over sites and conformers found no product of this equation alone that lies more than 0.05 eV below this path's."], "states": {"about": "All of these are r²SCAN+rVV10's, unless a key names another method. An atom's number is its place in the cell, and a bonded neighbour is any atom within about 1.3 times the sum of the covalent radii, which at a saddle can be a mere contact. Energies count from the surface before the step, with any arriving gas far away. An imaginary wavenumber is from DFT's curvature along a direction that the optimiser's model gave, so its size is a lower limit. Stiff vibrations are the harmonic ones above 1300 cm⁻¹, of the atoms around the reacting bonds alone. Bader's charges are left out where their basins were doubtful, and on a slab with covalent bonds between like atoms, where their signs can mislead. Löwdin's are on another scale, and are too positive by the electrons that their orbitals miss, as their mean shows. A slab's gap and edges are those of the whole thin slab at its k-points, surface states and underside included, so they aren't the material's own. Those points omit Γ, so they can overstate even the slab's gap, and serve only to compare states. Where a molecule has no bound empty level, its LUMO is a state of its box. The dipole is the whole cell's, and is positive where its positive end is on top.", "in_order": [{"state": "the surface before the step", "is": "a minimum", "bonded_neighbours_Å": {"Ge11": "Ge23 2.49, Ge27 2.49, Ge12 2.51", "Ge12": "Ge24 2.40, Ge28 2.40, Ge11 2.51"}, "loewdin_charges_e": {"Ge11": -0.09, "Ge12": 0.22, "mean of all atoms": 0.04}, "gap_eV": {"r²SCAN+rVV10": 0.83, "HSE06-D3(BJ)": 1.22}, "band_edges_from_the_vacuum_eV": {"r²SCAN+rVV10": {"highest_filled": -5.01, "lowest_empty": -4.18}, "HSE06-D3(BJ)": {"highest_filled": -5.13, "lowest_empty": -3.91}}, "dipole_e_Å": -0.07}, {"state": "the arriving gas", "is": "a molecule of SiHCl₃", "lengths_Å": {"Si145–Cl146": 2.03}, "stiff_vibrations_per_cm": [2303], "bonded_neighbours_Å": {"Si145": "H149 1.47, Cl148 2.03, Cl146 2.03, Cl147 2.03", "Cl146": "Si145 2.03"}, "loewdin_charges_e": {"Si145": 1.09, "Cl146": -0.22, "mean of all atoms": 0.07}, "homo_lumo_gap_eV": {"r²SCAN+rVV10": 7.45, "HSE06-D3(BJ)": 8.21}}, {"state": "the path's start", "is": "a minimum", "energy_eV": -0.41, "lengths_Å": {"Si145–Ge11": 3.96, "Cl146–Ge12": 2.92, "Si145–Cl146": 2.06}, "stiff_vibrations_per_cm": [2302], "bonded_neighbours_Å": {"Ge11": "Ge23 2.49, Ge27 2.50, Ge12 2.54", "Ge12": "Ge24 2.41, Ge28 2.41, Ge11 2.54", "Si145": "H149 1.47, Cl147 2.02, Cl148 2.02, Cl146 2.06", "Cl146": "Si145 2.06"}, "loewdin_charges_e": {"Ge11": -0.12, "Ge12": 0.2, "Si145": 1.06, "Cl146": -0.15, "mean of all atoms": 0.04}, "gap_eV": {"r²SCAN+rVV10": 0.84, "HSE06-D3(BJ)": 1.23}, "dipole_e_Å": 0.07}, {"state": "the saddle", "is": "a saddle", "energy_eV": 0.0, "lengths_Å": {"Si145–Ge11": 2.64, "Cl146–Ge12": 2.48, "Si145–Cl146": 2.24}, "angles_deg": {"Cl146–Si145–Ge11": 84, "Si145–Cl146–Ge12": 100}, "imaginary_wavenumber_per_cm": 31, "stiff_vibrations_per_cm": [2069], "bonded_neighbours_Å": {"Ge11": "Ge27 2.42, Ge23 2.43, Ge12 2.47, Si145 2.64", "Ge12": "Ge28 2.40, Ge24 2.41, Ge11 2.47, Cl146 2.48", "Si145": "H149 1.49, Cl147 2.07, Cl148 2.10, Cl146 2.24, Ge11 2.64", "Cl146": "Si145 2.24, Ge12 2.48"}, "loewdin_charges_e": {"Ge11": -0.08, "Ge12": 0.21, "Si145": 0.91, "Cl146": -0.11, "mean of all atoms": 0.04}, "gap_eV": {"r²SCAN+rVV10": 0.89, "HSE06-D3(BJ)": 1.27}, "dipole_e_Å": -0.51}, {"state": "the path's end", "is": "a minimum", "energy_eV": -1.62, "lengths_Å": {"Si145–Ge11": 2.36, "Cl146–Ge12": 2.2, "Si145–Cl146": 4.2}, "stiff_vibrations_per_cm": [2246], "bonded_neighbours_Å": {"Ge11": "Si145 2.36, Ge23 2.41, Ge27 2.41, Ge12 2.49", "Ge12": "Cl146 2.20, Ge24 2.42, Ge28 2.42, Ge11 2.49", "Si145": "H149 1.48, Cl148 2.07, Cl147 2.07, Ge11 2.36", "Cl146": "Ge12 2.20"}, "loewdin_charges_e": {"Ge11": -0.06, "Ge12": 0.31, "Si145": 0.82, "Cl146": -0.27, "mean of all atoms": 0.04}, "gap_eV": {"r²SCAN+rVV10": 0.87, "HSE06-D3(BJ)": 1.26}, "dipole_e_Å": -0.23}]}, "structures": {"about": "Positions in Å of the reacting groups and the atoms that hold them, with the vacuum along +z. The slab is periodic in its plane, so two bonded atoms may be printed a cell apart. The minima and saddles are r²SCAN+rVV10's.", "the path's start": "Ge11 8.19 7.67 15.64; Ge12 10.59 7.69 14.81; Ge23 7.76 5.90 13.95; Ge24 11.47 5.62 13.94; Ge27 7.76 9.45 13.95; Ge28 11.46 9.75 13.93; Si145 10.71 8.54 18.58; Cl146 12.12 7.76 17.29; Cl147 9.68 7.01 19.41; Cl148 11.68 9.59 20.00; H149 9.81 9.41 17.81", "the saddle": "Ge11 8.35 7.68 15.33; Ge12 10.77 7.69 14.83; Ge23 7.74 5.80 13.92; Ge24 11.49 5.58 13.94; Ge27 7.74 9.54 13.89; Ge28 11.49 9.80 13.93; Si145 8.85 8.43 17.80; Cl146 10.95 7.81 17.30; Cl147 7.55 7.00 18.54; Cl148 9.52 9.19 19.64; H149 8.41 9.74 17.25", "the path's end": "Ge11 8.43 7.67 15.16; Ge12 10.91 7.68 15.08; Ge23 7.77 5.77 13.82; Ge24 11.47 5.61 13.94; Ge27 7.74 9.60 13.89; Ge28 11.46 9.75 13.95; Si145 7.42 7.33 17.27; Cl146 11.61 7.67 17.16; Cl147 5.42 7.83 17.19; Cl148 7.56 5.32 17.73; H149 7.99 8.06 18.42"}, "run_times": ["relaxations with the learned potential PET-MAD and D3(BJ) (144 atoms): 39 s on 8 vCPUs (AMD EPYC).", "r²SCAN+rVV10 relaxation in our DFT code, with the learned potential PET-MAD choosing the steps, 8 runs (144 to 149 atoms): 80 to 359 s each on 16 vCPUs (AMD EPYC, Intel Xeon).", "r²SCAN+rVV10 single point in our DFT code, with a search for lower electronic states, 11 runs (144 to 149 atoms): 132 to 520 s each on 16 vCPUs (AMD EPYC, Intel Xeon, Intel Xeon 6975P-C).", "search for the step's paths with the learned potential PET-MAD and D3(BJ) (149 atoms): 2,524 s on 16 vCPUs (AMD EPYC).", "r²SCAN+rVV10 relaxation of a molecule in our DFT code, with the learned potential PET-MAD choosing the steps (5 atoms): 15 s on 8 vCPUs (AMD EPYC).", "r²SCAN+rVV10 single point of a molecule in our DFT code, with a search for lower electronic states (5 atoms): 18 s on 8 vCPUs (AMD EPYC).", "r²SCAN+rVV10 search for saddles and their ends in our DFT code, with the learned potential PET-MAD choosing the steps (149 atoms): 1,747 s on 16 vCPUs (Intel Xeon).", "rev-vdW-DF2 single point of a molecule in our DFT code, with a search for lower electronic states (5 atoms): 12 s on 8 vCPUs (AMD EPYC).", "RPBE single point of a molecule in our DFT code, with a search for lower electronic states (5 atoms): 7 s on 8 vCPUs (AMD EPYC).", "HSE06-D3(BJ) single point of a molecule in our DFT code, with a search for lower electronic states (5 atoms): 16 s on 8 vCPUs (AMD EPYC).", "rev-vdW-DF2 single point in our DFT code, with a search for lower electronic states (144 atoms): 107 s on 16 vCPUs (AMD EPYC).", "RPBE single point in our DFT code, with a search for lower electronic states (144 atoms): 121 s on 16 vCPUs (Intel Xeon).", "HSE06-D3(BJ) single point in our DFT code, with a search for lower electronic states (144 atoms): 1,193 s on 16 vCPUs (Intel Xeon).", "rev-vdW-DF2 single points on 3 structures in our DFT code, with a search for lower electronic states (149 atoms): 447 s on 16 vCPUs (Intel Xeon).", "RPBE single points on 3 structures in our DFT code, with a search for lower electronic states (149 atoms): 281 s on 16 vCPUs (AMD EPYC).", "HSE06-D3(BJ) single points on 3 structures in our DFT code, with a search for lower electronic states (149 atoms): 5,887 s on 16 vCPUs (Intel Xeon).", "r²SCAN+rVV10 force constants by finite differences in our DFT code, 4 runs (144 to 149 atoms): 1,115 to 1,998 s each on 16 vCPUs (AMD EPYC, Intel Xeon, Intel Xeon 6975P-C).", "r²SCAN+rVV10 force constants by finite differences in our DFT code (5 atoms): 65 s on 8 vCPUs (AMD EPYC).", "search for the lowest product with the learned potential PET-MAD and D3(BJ) (149 atoms): 347 s on 16 vCPUs (Intel Xeon)."]}